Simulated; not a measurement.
{"material": "Pm-3m TiRe(110) on Fm-3m Co₂MnSi(110)", "family": "joints between two conductors", "design": {"substrate": "Co2MnSi", "film": "TiRe", "fit": 1}, "method": "One abrupt interface between two stoichiometric slabs in vacuum, at 0 K, with the film strained to the substrate. Indices are on the axes of each space group's standard setting. Each crystal was relaxed beforehand in r²SCAN+rVV10 in VASP. The learned potential PET-MAD ranked its faces and endings, and with D3 chose the arrangement, and but for magnetic metals and some other magnets set the film's thinning and inner displacements and each slab's far face, which DFT holds as they are. r²SCAN+rVV10 in our DFT code (PAW, 480 eV, dipole correction) relaxed up to 6 Å on each side of the interface, and the same atoms of each slab alone, for up to three pairs of endings. The values are those of the pair with the highest work of separation less the cost of its two cuts, which is the potential's less what the bare slabs gain in DFT.", "check_against_measurements": {"summary": "The works were compared with published values for 30 pairs. The 6 pairs of solid elements, whose values rest on estimated surface energies, were 0.27 J/m² off (root mean square), but the 24 of a metal on a carbide, nitride or boride, mostly measured as liquid drops and then raised by 28% (the median by which the solid metals' calculated surface energies exceed their liquids' measured surface tensions), were 1.3 J/m² too high on average, and their differences hardly beat predicting none (1.15 against 1.26 J/m²). The work functions of 41 faces, nearly all of elements, were 0.31 eV off, and 0.11 eV too low on average. Works between other compounds, and the distance, are unchecked. About a fifth of the library was added after this comparison: most of its magnets, ordered alloys and semimetals, every crystal of over 24 atoms, and those with Pr, Nd or a noble gas.", "properties": {"work of separation": {"bar": "missed, with an error in a change of 1.18 J/m², against a bar of 0.45 and 1.44 for predicting no change", "least_change_taken_as_resolved": "1.45 J/m²"}, "contact potential": {"bar": "missed, with an error in a change of 0.41 eV, against a bar of 0.30 and 0.82 for predicting no change", "least_change_taken_as_resolved": "0.45 eV"}}}, "warnings": ["Nothing tests how far the two crystals would react in time, or whether this interface could be grown. Other faces, endings or oxygen contents can give very different values."], "substrate": {"formula": "Co2MnSi", "space_group": "Fm-3m", "lattice_lengths_A": [5.573, 5.573, 5.573], "face": "(110)", "cells_in_the_ending": 1, "outer_planes_before_relaxing": "Co₂MnSi, Co₂MnSi at 2.0 Å", "on_the_relaxed_bare_face": "each element's outermost atom lies at a depth of 0.0 Å for Mn, 0.1 Å for Co and 0.2 Å for Si", "bare_work_function_eV": 4.79}, "film": {"formula": "TiRe", "space_group": "Pm-3m", "lattice_lengths_A": [3.097, 3.097, 3.097], "face": "(110)", "cells_in_the_ending": 1, "outer_planes_before_relaxing": "TiRe, TiRe at 2.2 Å", "on_the_relaxed_bare_face": "each element's outermost atom lies at a depth of 0.0 Å for Ti and 0.0 Å for Re", "note": "The lattice lengths are the unstrained crystal's, and the bare levels the strained film's.", "bare_work_function_eV": 4.78}, "fit": "3 cells of TiRe(110) on 2 of Co₂MnSi(110), with [1-11] along [001], in 43.9 Å² and 84 atoms; the film is strained by +3.9% and +3.9% in the plane and −3.8% along its normal", "values": {"work_of_separation_J_per_m2": 5.11, "shortest_distance_across_A": 2.4, "contact_potential_eV": -0.0}, "standard_errors": {}, "definitions": {"work_of_separation_J_per_m2": "The energy to part the interface into two relaxed slabs, with the film still strained.", "shortest_distance_across_A": "The shortest distance between an atom of the substrate and one of the film.", "contact_potential_eV": "The film's work function less the substrate's, on the bare faces that join."}, "search": ["the learned potential PET-MAD, with D3's dispersion, relaxed 32 placings, and has a work of separation of 5.68 J/m² for this one", "Co₂MnSi ends, before relaxing and in one cell of its face, in Co₂MnSi, Co₂MnSi at 2.0 Å", "TiRe ends, before relaxing and in one cell of its face, in TiRe, TiRe at 2.2 Å", "the potential has no spin, and was given Ni in place of Co", "in the search, ferromagnetic Co₂MnSi kept its bulk's structure throughout"], "other_endings": [], "bonding": "shortest distance across 2.40 Å (Re–Co, the film's atom first); contacts within 1.17 times their covalent radii and 0.7 Å of both atoms' shortest: Re–Co 13.7 per nm² at 2.40–2.90 Å, Ti–Co 13.7 per nm² at 2.52–3.01 Å, Re–Si 4.6 per nm² at 2.55–2.57 Å, Re–Mn 4.6 per nm² at 2.56–2.61 Å, Ti–Mn 4.6 per nm² at 2.62 Å, Ti–Si 4.6 per nm² at 2.69–2.73 Å", "structure": {"cell_A": [[0.0, 5.573, 0.0], [-7.881, 0.0, 0.0], [0.0, 0.0, 35.84]], "symbols": "Co Co Mn Si Co Co Mn Si Co Co Mn Si Co Co Mn Si Co Co Mn Si Co Co Mn Si Co Co Mn Si Co Co Mn Si Co Co Mn Si Co Co Mn Si Co Co Mn Si Co Co Mn Si Ti Re Ti Re Ti Re Ti Re Ti Re Ti Re Ti Re Ti Re Ti Re Ti Re Ti Re Ti Re Ti Re Ti Re Ti Re Ti Re Ti Re Ti Re", "substrate_atoms": 48, "positions_from_the_learned_potential_A": [[-3.94, 4.18, 6.69], [-3.94, 1.39, 6.69], [-1.97, 2.79, 6.69], [-1.97, 0.0, 6.69], [-1.97, 1.39, 8.66], [-1.97, 4.18, 8.66], [-3.94, 0.0, 8.66], [-3.94, 2.79, 8.66], [-3.94, 4.18, 10.63], [-3.94, 1.39, 10.63], [-1.97, 2.79, 10.63], [-1.97, 0.0, 10.63], [-1.97, 1.39, 12.6], [-1.97, 4.18, 12.6], [-3.94, 0.0, 12.6], [-3.94, 2.79, 12.6], [-3.94, 4.18, 14.57], [-3.94, 1.39, 14.57], [-1.97, 2.79, 14.57], [-1.97, 0.0, 14.57], [-1.97, 1.39, 16.55], [-1.97, 4.18, 16.55], [-3.94, 0.0, 16.55], [-3.94, 2.79, 16.55], [0.0, 4.18, 6.69], [0.0, 1.39, 6.69], [-5.91, 2.79, 6.69], [-5.91, 0.0, 6.69], [-5.91, 1.39, 8.66], [-5.91, 4.18, 8.66], [0.0, 0.0, 8.66], [0.0, 2.79, 8.66], [0.0, 4.18, 10.63], [0.0, 1.39, 10.63], [-5.91, 2.79, 10.63], [-5.91, 0.0, 10.63], [-5.91, 1.39, 12.6], [-5.91, 4.18, 12.6], [0.0, 0.0, 12.6], [0.0, 2.79, 12.6], [0.0, 4.18, 14.57], [0.0, 1.39, 14.57], [-5.91, 2.79, 14.57], [-5.91, 0.0, 14.57], [-5.91, 1.39, 16.55], [-5.91, 4.18, 16.55], [0.0, 0.0, 16.55], [0.0, 2.79, 16.55], [-2.68, 0.48, 29.15], [-5.31, 5.12, 29.08], [-4.0, 4.2, 27.06], [-4.0, 1.41, 27.12], [-2.69, 0.48, 24.97], [-5.31, 5.12, 24.97], [-4.0, 4.2, 22.88], [-4.0, 1.41, 22.88], [-2.68, 0.5, 20.81], [-5.3, 5.12, 20.74], [-3.98, 4.18, 18.7], [-3.99, 1.35, 18.54], [-5.31, 2.34, 29.15], [-0.06, 1.41, 29.08], [-6.63, 0.48, 27.06], [-6.62, 3.27, 27.12], [-5.31, 2.34, 24.97], [-0.06, 1.41, 24.97], [-6.63, 0.48, 22.88], [-6.62, 3.26, 22.88], [-5.31, 2.33, 20.79], [-0.06, 1.41, 20.74], [-6.6, 0.4, 18.71], [-6.62, 3.18, 18.67], [-0.05, 4.2, 29.15], [-2.68, 3.27, 29.08], [-1.37, 2.34, 27.06], [-1.37, 5.12, 27.12], [-0.06, 4.19, 24.97], [-2.69, 3.26, 24.97], [-1.37, 2.34, 22.88], [-1.37, 5.13, 22.89], [-0.05, 4.21, 20.8], [-2.69, 3.29, 20.75], [-1.37, 2.46, 18.74], [-1.36, 5.3, 18.62]], "relaxed_positions_A": [[-3.94, 4.18, 6.69], [-3.94, 1.39, 6.69], [-1.97, 2.79, 6.69], [-1.97, 0.0, 6.69], [-1.97, 1.39, 8.66], [-1.97, 4.18, 8.66], [-3.94, 0.0, 8.66], [-3.94, 2.79, 8.66], [-3.94, 4.18, 10.63], [-3.94, 1.39, 10.63], [-1.97, 2.79, 10.63], [-1.97, 0.0, 10.63], [-1.97, 1.39, 12.61], [-1.97, 4.18, 12.61], [-3.94, -0.0, 12.59], [-3.94, 2.79, 12.6], [-3.94, 4.19, 14.56], [-3.94, 1.38, 14.56], [-1.97, 2.77, 14.58], [-1.97, -0.02, 14.58], [-1.98, 1.35, 16.59], [-1.98, 4.12, 16.59], [-3.96, 0.01, 16.57], [-3.93, 2.78, 16.48], [0.0, 4.18, 6.69], [0.0, 1.39, 6.69], [-5.91, 2.79, 6.69], [-5.91, 0.0, 6.69], [-5.91, 1.39, 8.66], [-5.91, 4.18, 8.66], [0.0, 0.0, 8.66], [0.0, 2.79, 8.66], [0.0, 4.18, 10.63], [0.0, 1.39, 10.63], [-5.91, 2.79, 10.63], [-5.91, 0.0, 10.63], [-5.91, 1.39, 12.61], [-5.91, 4.18, 12.6], [0.0, -0.0, 12.6], [0.0, 2.79, 12.6], [0.0, 4.19, 14.58], [0.0, 1.38, 14.58], [-5.91, 2.8, 14.57], [-5.9, 0.03, 14.58], [-5.91, 1.48, 16.59], [-5.89, 4.21, 16.56], [-0.01, -0.02, 16.58], [-0.0, 2.76, 16.46], [-2.7, 0.55, 29.21], [-5.33, 5.19, 29.14], [-4.02, 4.27, 27.13], [-4.02, 1.48, 27.19], [-2.71, 0.55, 25.04], [-5.34, 5.19, 25.03], [-4.02, 4.26, 22.95], [-4.03, 1.48, 22.95], [-2.72, 0.57, 20.88], [-5.33, 5.17, 20.83], [-4.02, 4.21, 18.81], [-3.99, 1.47, 18.67], [-5.33, 2.41, 29.21], [-0.08, 1.48, 29.14], [-6.65, 0.55, 27.13], [-6.65, 3.34, 27.19], [-5.34, 2.41, 25.04], [-0.08, 1.48, 25.03], [-6.66, 0.55, 22.95], [-6.66, 3.33, 22.93], [-5.34, 2.38, 20.87], [-0.09, 1.47, 20.79], [-6.56, 0.45, 18.79], [-6.59, 3.23, 18.64], [-0.08, 4.27, 29.21], [-2.71, 3.34, 29.14], [-1.4, 2.41, 27.13], [-1.39, 5.19, 27.19], [-0.08, 4.27, 25.04], [-2.71, 3.33, 25.03], [-1.39, 2.41, 22.94], [-1.39, 5.19, 22.94], [-0.08, 4.27, 20.84], [-2.7, 3.36, 20.83], [-1.39, 2.53, 18.76], [-1.55, 5.36, 18.68]], "largest_force_eV_per_A": 0.053}, "run_times": ["structure search with the learned potential PET-MAD and D3 (84 atoms): 71 s on 16 vCPUs (AMD EPYC).", "r²SCAN+rVV10 relaxation of a slab in our DFT code (84 atoms): 3,806 s on 16 vCPUs (Intel Xeon).", "r²SCAN+rVV10 relaxation of a slab in our DFT code, 3 runs (36 to 84 atoms): 66 to 2,924 s each on 16 vCPUs (AMD EPYC, Intel Xeon).", "r²SCAN+rVV10 single point of a slab in our DFT code, 3 runs (36 to 84 atoms): 48 to 1,201 s each on 16 vCPUs (AMD EPYC, Intel Xeon)."]}